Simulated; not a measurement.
{"formula": "Hf3N4", "space_group": "C2/m", "property": "point defect", "of": {"defect": "S on N's site", "site": ["N", "4i", 0.1547, 0, 0.3401]}, "method": {"name": "HSE06 supercell at one k-point, with the atoms held where r²SCAN left them after a search in PBEsol, and corrected for its size", "program": "VASP 6.6.1, with our DFT code for the band gap and the permittivities, and pydefect 0.10.1 for the correction"}, "notes": ["Charges from +1 to −1 were calculated, in a supercell of 63 atoms whose images lie 9.6 Å apart. There, at one mean-value k-point, away from Γ, VASP relaxed eleven defect structures with PBEsol, and then, with r²SCAN, the best at each charge that the defect held. A relaxation stops, often at its first step in the second functional, once it is predicted to gain under 4 meV more in the first or 8 meV in the second, and that gain is counted. One that runs out of steps may have up to 50 meV left. The size correction (after Kumagai and Oba) uses a static permittivity of 31 to 64 by axis. Of two sites it is on the one that is lowest at a charge of +1, by 0.02 eV in PBEsol. Its other charges were started only there, and on another site its levels may differ.", "Only the nearest neighbours are listed, so longer bonds may be left out.", "A shallow level's depth isn't the hybrid's own, since the model takes its mass and permittivity from the study in r²SCAN.", "The remaining notes are on the crystal's structure and ground state.", "The gap in r²SCAN is typically 20 to 30% too narrow, by our tests."], "caution": "Some of these results are doubtful; see the notes after them.", "structure": {"cell": {"a": 10.579, "b": 3.201, "c": 5.631, "beta": 105.48}, "sites": [["Hf", "2a", 0, 0, 0], ["Hf", "4i", 0.2272, 0, 0.7262], ["N", "4i", 0.1547, 0, 0.3401], ["N", "4i", 0.3799, 0, 0.1098]], "relaxed_in": "r²SCAN", "starting_structure": "a calculated one from the Open Quantum Materials Database"}, "values": {"host_band_gap_eV": 1.89, "stable_charges": [1, 0], "further_charges_may_be_stable": true, "transition_levels": [{"charges": "+1/0", "above_valence_band_eV": 1.89, "below_conduction_band_eV": 0.0, "kind": "shallow donor"}]}, "ground_state": {"method": "r²SCAN", "program": "our DFT code", "energy_above_hull_meV_per_atom": 0, "magnetic_order": "none"}, "notes_on_the_results": {"notes": ["VASP then ran HSE06 on two of the defect's structures and on the perfect cell, with the atoms held. Those are the states that were stable in r²SCAN or might become so, and the hybrid hasn't tested any other charge. The valence-band top is the perfect cell's highest level, moved by r²SCAN's step from its k-point to the true top, and the gap of 1.9 eV is HSE06's by our DFT code. These values leave out spin–orbit coupling, which hardly changes the ground state's gap.", "As the Fermi level rises through the gap, the defect's charge goes from +1 to 0. (+1/0) is shallow: no deeper state of its electron was found, and a hydrogen-like model with a calculated band mass of 0.55 free-electron masses binds it by under 0.01 eV. No negative state was found to be stable in the gap.", "Counting from the valence-band top, the study from r²SCAN's energies, in the same gap, has (+1/0) shallow, under 0.01 eV from the conduction-band bottom by a hydrogen-like model.", "At a charge of +1, it has 4 Hf at 2.37 to 2.63 Å, where N had 4 Hf at 2.10 to 2.16 Å, and lies 0.6 Å off the site.", "In HSE06 some of the charge is in a band at a charge of 0, so that state is left out.", "At a charge of −1 the extra electrons spread widely from each of the search's usual starting structures that settled in PBEsol, whose conduction band lies too low. So four distorted starting structures were relaxed again at a k-point where that band lies 0.56 eV higher. None gave a settled structure with those electrons localised in the gap. A DX centre isn't ruled out.", "These further numbers aren't settled. A state at a charge of 0 isn't counted, since some of the charge is in a band. If it is counted, then by HSE06's own states, at +1 and 0, (+1/0) lies 0.02 eV inside the conduction band. The energy of so spread an electron depends on the cell. At its one k-point, the perfect crystal's lowest empty level lies 0.43 eV above the conduction-band bottom, and the electron gains up to 0.16 eV by exchange with itself."], "on_the_method": {"known_error": "Twenty donors' levels were 0.13 eV from measured ones on average, but the eight deeper than 0.1 eV were 0.3 off and the worst 1.2."}}, "run_times": {"this_property": ["Our DFT code, r²SCAN single point (7 atoms, 108 k-points): 7 s on 4 vCPUs (Intel Xeon).", "Our DFT code, HSE06 single point with band energies (7 atoms, 196 k-points, bands at 4 k-points): 2.3 min on 16 vCPUs (Intel Xeon).", "Our DFT code, r²SCAN single point with band energies (7 atoms, 225 k-points, bands at 4 k-points): 10 s on 4 vCPUs (Intel Xeon).", "Our DFT code, r²SCAN DFPT Γ-point phonons, permittivity and Born charges with their ground state (7 atoms, 240 k-points, further k-points of its own for the field's response): 59 s on 16 vCPUs (AMD EPYC).", "pydefect, finite-size charge corrections, 11 runs: 2 to 3 s each on 4 vCPUs, summing to 32 s.", "Its runs, timed or not, include those on the perfect crystal, and the semilocal search for the defect's structures."]}}